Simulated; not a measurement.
{"formula": "Sb4Se3S3", "space_group": "Pmc2_1", "property": "point defect", "of": {"defect": "Sb vacancy", "site": ["Sb", "2b", 0.5, 0.4212, 0.9395]}, "method": {"name": "r²SCAN+rVV10 supercell at one k-point, searched from several starting structures in PBEsol, corrected for its size, and set against HSE06's band edges", "program": "VASP 6.6.1, with our DFT code for the band edges and the permittivity, and pydefect 0.10.1 for the correction", "known_error": "This sort of defect wasn't checked systematically, but donors' levels deeper than 0.1 eV were 0.4 eV from measured ones on average, and anion vacancies' 0.6 eV; formation energies were 0.5 eV off for Schottky and Frenkel pairs, nearly all in halides, and a like calculation of neutral oxygen vacancies was 0.8 eV off."}, "notes": ["Charges from +1 to −3 were calculated, in a supercell of 60 atoms whose images lie 11.4 Å apart. There, at one mean-value k-point, away from Γ, VASP relaxed 39 defect structures with PBEsol, and then, with r²SCAN+rVV10, the best at each charge that the defect held. A relaxation stops, often at its first step in the second functional, once it is predicted to gain under 4 meV more in the first or 8 meV in the second, and that gain is counted. One that runs out of steps may have up to 50 meV left. The size correction (after Kumagai and Oba) uses a static permittivity of 12 to 130 by axis. Of three sites it is on the one that is lowest at a charge of −3, by 0.39 and 0.40 eV in PBEsol. Its other charges were started only there, and on another site its levels may differ. Of the four sites that Sb has, only three were calculated.", "At a charge of −1 or above, the vacancy's holes can bond the anions around it in many ways. So further starting structures brought those anions together, or moved one towards the empty site. The most promising new structures, if any, were also relaxed in r²SCAN+rVV10, and count where it finds them clearly lower. A still lower one isn't ruled out.", "Only the nearest neighbours are listed, so longer bonds may be left out.", "The remaining notes are on the crystal's structure and ground state.", "Without spin–orbit coupling, a narrow gap in r²SCAN+rVV10 of a compound of Sb, Te, Hg or Tl can be too wide as well as too narrow."], "caution": "Some of these results are doubtful; see the notes after them.", "structure": {"cell": {"a": 3.913, "b": 11.407, "c": 11.611}, "sites": [["Sb", "2a", 0, 0.0885, 0], ["Sb", "2a", 0, 0.2937, 0.3222], ["Sb", "2b", 0.5, 0.2098, 0.6225], ["Sb", "2b", 0.5, 0.4212, 0.9395], ["Se", "2a", 0, 0.049, 0.6869], ["Se", "2a", 0, 0.3815, 0.5285], ["Se", "2b", 0.5, 0.1233, 0.4152], ["S", "2a", 0, 0.3099, 0.8472], ["S", "2b", 0.5, 0.1968, 0.0932], ["S", "2b", 0.5, 0.4454, 0.2651]], "relaxed_in": "r²SCAN+rVV10", "starting_structure": "a calculated one from the Materials Project"}, "values": {"host_band_gap_eV": 1.49, "stable_charges": [1, -3], "further_charges_may_be_stable": true, "transition_levels": [{"charges": "+1/-3", "above_valence_band_eV": 0.62, "below_conduction_band_eV": 0.87}], "formation_energy_with_fermi_level_at_valence_band_top_eV": {"+1": 0.38, "0": 1.56, "-1": 1.96, "-2": 2.77, "-3": 2.85}, "formation_energy_with_fermi_level_in_mid_gap_eV": 0.61, "growth_for_these_energies": {"favours_the_defect": "most", "chemical_potentials_from_elements_at_0_K_eV": {"Sb": -0.71}, "in_equilibrium_with": ["the phases into which the crystal would decompose, in its place", "solid Sb₂Se₃ from the Materials Project", "solid SbSe₂ (structure by analogy)"]}, "opposite_growth": {"chemical_potentials_from_elements_at_0_K_eV": {"Sb": 0.0}, "in_equilibrium_with": ["the phases into which the crystal would decompose, in its place", "elemental Sb"], "adds_to_formation_energy_eV": 0.71}}, "ground_state": {"method": "r²SCAN+rVV10", "program": "our DFT code", "energy_above_hull_meV_per_atom": 7, "magnetic_order": "none"}, "notes_on_the_results": {"notes": ["Aligned by the mean electrostatic potential, HSE06's valence-band top lies 0.21 eV below r²SCAN+rVV10's, and its conduction-band bottom 0.15 eV above r²SCAN+rVV10's, whose gap is 1.13 eV with the supercell's settings. These values leave out spin–orbit coupling, which narrows the ground state's gap by 0.05 eV. Unless it is said below, a deep level stays put while those edges move, so its depth changes by that edge's shift.", "The level (+1/−3) takes more than one electron at once (negative U), and there the charge 0 lies 0.56 eV higher, −1 lies 0.34 eV higher and −2 lies 0.54 eV higher.", "At a charge of −3, its 3 nearest S (at first 2.53 to 2.57 Å away) move by up to 0.4 Å outwards. At a charge of +1, one S atom nearby moves 2.5 Å, into the empty site, and then has 2 S at 2.06 Å.", "At a charge of −1 it or the atoms near it can rearrange, but the best such structure that was found misses being stable by 0.34 eV where it comes nearest: one S atom nearby moves 1.0 Å towards the site, and then has 1 S at 2.07 Å, while one other S atom moves 0.7 Å.", "These energies put the crystal 7 meV per atom above its competing phases of other formulas, which is within the functional's error, so it is taken as level with them, which narrows the chemical potentials' range or fixes them.", "With the Fermi level at the valence-band top, Se on Sb's site and a distant vacancy of Se together cost 0.6 eV less, so there this vacancy may turn into such a pair.", "With the Fermi level less than 0.54 eV below the conduction-band bottom its energy is below zero, so it would form until it had pushed the Fermi level back."]}, "run_times": {"this_property": ["Our DFT code, r²SCAN single point, 2 runs (20 atoms): 11 s (20 k-points) and 1.7 min (90 k-points) on 4 vCPUs.", "Our DFT code, r²SCAN single point with band energies, 3 runs (20 atoms): from 8 s (48 k-points, bands at 4 k-points) to 37 s (20 k-points, bands at 60 k-points) on 16 vCPUs, summing to 73 s.", "Our DFT code, r²SCAN single point with band energies (20 atoms, 20 k-points, bands at 13 k-points): 23 s on 4 vCPUs (AMD EPYC 9R45).", "Our DFT code, HSE06 single point with band energies (20 atoms, 32 k-points, bands at 2 k-points): 2.9 min on 32 vCPUs (AMD EPYC).", "Our DFT code, r²SCAN DFPT Γ-point phonons, permittivity and Born charges with their ground state (20 atoms, 40 k-points, 160-point k-mesh for the density and further k-points of its own for the field's response): 13 s on one H100 GPU.", "Our DFT code, r²SCAN DFPT Γ-point phonons with their ground state (20 atoms, 162 k-points): 4.8 min on 16 vCPUs (AMD EPYC).", "pydefect, finite-size charge corrections, 41 runs: 2 to 4 s each on 4 vCPUs, summing to 1.9 min.", "Its runs, timed or not, include those on the perfect crystal, and any on an element, but not those behind its hull of competing phases."]}}